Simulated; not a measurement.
{"formula": "Ba5Sn2As", "space_group": "I4/mcm", "property": "relaxed structure and formation energy", "method": {"name": "r²SCAN", "program": "dft", "known_error": "On alloys and other crystals with few anions or none in our tests, it missed measured formation enthalpies by 0.05 eV per atom and volumes by 1.5% on average. Its competing phases and elements may have used any of our builds. Put on one zero, their energies agreed within 0.13 meV per atom in nine of ten, but about one magnetic run in fifty ended in another state."}, "notes": ["The values with spin–orbit coupling rest on a further run, with no atom moved and the spins started along c. All the others leave it out.", "The hull is built from a list of measured and predicted phases of these elements, in the same method. Most of those were relaxed by a learned potential and then loosely by DFT, which in a few left the potential's cell as it was.", "A label such as Ba1 counts that element's sites, in the structure's order.", "Our list of phases has no other structure of this formula, so none was compared.", "r²SCAN puts grey tin, the reference for Sn, about 0.1 eV per atom too far below white tin, the metal (against the real difference in Mehl et al., arXiv:2010.07168). So a metal's formation energy can be about 0.1 eV too high for each Sn atom, as our fit to measured intermetallics also finds, with a wide scatter. That changes its energy above the hull only where elemental Sn is a competing phase."], "caution": "Some of these results are doubtful; see the notes after them.", "values": {"formation_energy_eV_per_atom": -0.881, "energy_above_hull_meV_per_atom": 77, "cohesive_energy_eV_per_atom": 3.33, "band_gap_eV": 0.0, "states_at_fermi_level_per_eV_per_atom": 0.04, "unenhanced_sommerfeld_coefficient_mJ_per_K2_per_mol_of_atoms": 0.09, "density_g_per_cm3": 5.05, "volume_Å3_per_atom": 41.04, "magnetic_order": "ferromagnetic", "kind_of_order_is_decided_in_this_method": false, "net_moment_μB_per_formula_unit": 0.99, "formation_energy_with_spin_orbit_eV_per_atom": -0.884, "band_gap_with_spin_orbit_eV": 0.0, "states_at_fermi_level_with_spin_orbit_per_eV_per_atom": 0.04, "dimensions_of_bonding": 3, "is_polar": false, "nearest_neighbours_Å": {"Sn–Sn": 2.95, "Ba–Sn": 3.59, "Ba–As": 3.7}, "neighbours": {"Ba1": "4 Sn at 3.61 Å, 2 As at 4.06 Å and 8 Ba at 4.10 Å", "Ba2": "3 Sn (1 at 3.59 and 2 at 3.60 Å), 2 As at 3.70 Å and 6 Ba at 3.79 to 4.55 Å", "Sn": "1 Sn at 2.95 Å and 8 Ba (2 at 3.59, 4 at 3.60 and 2 at 3.61 Å)", "As": "10 Ba (8 at 3.70 and 2 at 4.06 Å)"}, "lowest_mixture_of_other_formulas": [{"formula": "Ba2Sn", "space_group": "Pnma", "share_of_atoms": 0.346, "formation_energy_eV_per_atom": -0.769, "structure_is_from": "the Materials Project"}, {"formula": "Ba3Sn2", "space_group": "P4_32_12", "share_of_atoms": 0.337, "formation_energy_eV_per_atom": -0.802, "structure_is_from": "the Materials Project"}, {"formula": "Ba20As13", "space_group": "Fdd2", "share_of_atoms": 0.317, "formation_energy_eV_per_atom": -1.331, "structure_is_from": "the Materials Project"}], "energy_above_that_mixture_meV_per_atom": 77}, "structure": {"cell": {"a": 8.994, "c": 16.233}, "sites": [["Ba", "4c", 0, 0, 0], ["Ba", "16l", 0.1754, 0.6754, 0.1488], ["Sn", "8h", 0.3842, 0.8842, 0], ["As", "4a", 0, 0, 0.25]], "relaxed_in": "r²SCAN", "before_relaxation": {"source": "a guess, made by putting other elements into a known structure and scaling its cell", "space_group": "I4/mcm", "cell": {"a": 8.939, "c": 16.498}, "sites": [["Ba", "4c", 0, 0, 0], ["Ba", "16l", 0.1721, 0.6721, 0.1392], ["Sn", "8h", 0.3898, 0.8898, 0], ["As", "4a", 0, 0, 0.25]]}}, "notes_on_the_results": {"notes": ["DFT reaches this structure both by itself and after a learned potential has taken the relaxation's first steps. No distortion of lower symmetry was looked for, except any that an order of spins or orbitals brings, so the crystal may be unstable against one.", "The states at the Fermi level are averaged over about 0.1 eV. Its bands overlap so little that this average may be what gives it most of them, so they and the Sommerfeld coefficient are only rough.", "The formation energy is relative to bcc Ba, grey Sn and black As (not its usual form).", "The magnetic order is undecided, since a rougher run with opposed spins, which are slight within the atomic spheres, ended near or below parallel spins and wasn't followed up. DFT often gives a metal weak moments that the real one lacks, so this one's may not be real.", "It has no gap, as the valence and conduction bands overlap, by at least 0.13 eV.", "With spin–orbit coupling it has no gap, as the valence and conduction bands, of both spins together, overlap by at least 0.12 eV. Without it there is none, as they overlap by at least 0.13 eV. The two overlaps come from different k-points, so a change in them needn't all be the coupling's."]}, "run_times": {"relaxation_and_ground_state": ["The learned potential PET-MAD, first guess at the structure, which DFT may not use (16 atoms): 17 s on 4 vCPUs (Intel Xeon).", "r²SCAN single point, 3 runs (16 atoms): from 15 s (75 k-points, light settings) to 18 s (16 k-points, spin-polarised) on 4 vCPUs (AMD EPYC), summing to 51 s.", "r²SCAN single point, 7 runs (16 atoms, 75 k-points, spin-polarised, light settings): 10 to 43 s each on 16 vCPUs (AMD EPYC), summing to 2.5 min.", "r²SCAN relaxation, 5 runs (16 atoms): from 13 s (147 k-points, 2 steps) to 31 s (75 k-points, spin-polarised, 6 steps) on 16 vCPUs, summing to 1.7 min.", "r²SCAN single point with band energies, 3 runs (16 atoms, 147 k-points, spin-polarised): from 21 s (bands at 16 k-points) to 46 s (bands at 64 k-points) on 16 vCPUs (AMD EPYC), summing to 90 s.", "r²SCAN single point with density of states (16 atoms, 32 k-points, 256-point k-mesh for the density of states, spin-polarised): 21 s on 16 vCPUs (AMD EPYC).", "r²SCAN+SOC single point with density of states (16 atoms, 32 k-points, 256-point k-mesh for the density of states): 59 s on 16 vCPUs (AMD EPYC).", "r²SCAN+SOC single point with band energies (16 atoms, 32 k-points, bands at 12 k-points): 26 s on 16 vCPUs (AMD EPYC).", "Together these used 2.1 vCPU-hours."]}}